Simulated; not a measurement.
{"formula": "Rb4La3PuSe8", "space_group": "R-3m", "property": "electric field gradients and quadrupole couplings", "method": {"name": "r²SCAN+rVV10", "program": "dft", "known_error": "In our tests on 74 crystals, none a known magnet or with a U, 83 quadrupole couplings lay typically 10% from the measured ones, but small ones can be far off, and in four salts with nearly degenerate d orbitals Fe's Mössbauer splittings were mostly 1.6 to 3 times too large."}, "notes": ["The gradients are for atoms at rest. Vzz is the tensor's principal value of largest size. A coupling is the size of eQVzz/h, for the isotope's tabulated quadrupole moment Q (Stone, IAEA, INDC(NDS)-0833, 2021). A site's number counts its element's sites in the structure's order.", "Spin–orbit coupling is left out, which can move the gradients at and beside Pu. In our tests it moved some heavy elements' by next to nothing, and Bi's in Bi₂Se₃ by over half.", "The remaining notes are on the crystal's structure and ground state.", "A partly filled 5f shell has several states in r²SCAN, and a calculation can end in one that is up to 0.1 eV per atom above the lowest, with another gap and another ranking of the magnetic orders.", "r²SCAN puts the filled 5f levels of plutonium too high and the empty ones too low, so the real gap may be much wider than r²SCAN's.", "With spin–orbit coupling a gap in r²SCAN+rVV10 is usually too narrow, so it needn't be nearer the real one than the gap without.", "r²SCAN+rVV10 can choose the wrong magnetic order, or give one to a crystal that really has none."], "caution": "The crystal's structure or ground state is in some doubt; see the notes after the results.", "structure": {"cell": {"a": 8.824, "c": 23.618}, "sites": [["Rb", "3a", 0, 0, 0], ["Rb", "9e", 0.5, 0, 0], ["La", "9d", 0.5, 0, 0.5], ["Pu", "3b", 0, 0, 0.5], ["Se", "6c", 0, 0, 0.2353], ["Se", "18h", 0.1638, 0.8362, 0.5676]], "relaxed_in": "r²SCAN+rVV10", "starting_structure": "a calculated one from the Alexandria database"}, "values": {"sites": {"Rb1": {"Vzz_1e21_V_per_m2": -3.64, "asymmetry": 0.03, "isotope": "87Rb", "quadrupole_coupling_size_MHz": 11.7, "highest_NQR_line_MHz": 5.87}, "Rb2": {"Vzz_1e21_V_per_m2": -4.05, "asymmetry": 0.1, "isotope": "87Rb", "quadrupole_coupling_size_MHz": 13.1, "highest_NQR_line_MHz": 6.55}, "La": {"Vzz_1e21_V_per_m2": 4.66, "asymmetry": 0.19, "isotope": "139La", "quadrupole_coupling_size_MHz": 23.2, "highest_NQR_line_MHz": 4.96}, "Pu": {"Vzz_1e21_V_per_m2": null}, "Se1": {"Vzz_1e21_V_per_m2": 0.92, "asymmetry": 0.09}, "Se2": {"Vzz_1e21_V_per_m2": 2.26, "asymmetry": 0.34}}}, "ground_state": {"method": "r²SCAN+rVV10", "program": "dft", "energy_above_hull_meV_per_atom": 1, "magnetic_order": "ferromagnetic", "kind_of_order_is_decided_in_this_method": false}, "notes_on_the_results": {"notes": ["In 10²¹ V/m², Vzz comes out as +10.7 (asymmetry 0.53) at Pu. That isn't given as a value, since the f shell may be partly filled, and this calculation can't be relied on for which of its orbitals are filled.", "The gradients are those of the magnetic state, whose order, uneven filling of the orbitals or slight distortion can give a site a gradient or an asymmetry that the structure's symmetry forbids. Where it makes a site's atoms differ, the largest is given. Vzz runs from +1.41 to +2.26 at Se2. An NQR line leaves out the hyperfine field of that order, which would split it.", "The remaining notes are on the crystal's structure and ground state.", "The ground state's moments on plutonium are the spins alone, without the orbital moments that spin–orbit coupling brings. The real moments on plutonium, and their order, may be quite different, or they may vanish.", "The magnetic order is undecided, since the lowest states are too close to rank with confidence."]}, "run_times": {"this_property": ["r²SCAN+rVV10 single point with electric field gradients (16 atoms, 72 k-points, spin-polarised): 2.6 min on 16 vCPUs (Intel Xeon)."]}}